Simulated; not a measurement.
{"formula": "La5Ti5O17", "space_group": "Pnnm", "property": "magnetic ground state among collinear orders", "method": {"name": "r²SCAN", "program": "dft", "known_error": "On oxides and halides that come out as metals without a U in our tests, it told rightly whether a magnet has a net moment or is an antiferromagnet in 25 of 44, and gave moments to 32 of 38 that have no magnetic order. Its competing phases and elements may have used any of our builds. Put on one zero, their energies agreed within 0.13 meV per atom in nine of ten, but about one magnetic run in fifty ended in another state."}, "notes": ["The moments are spins alone, and a site's is that within a sphere whose radius is about 0.4 of its atom's shortest bond.", "A label such as Ti2 counts that element's sites, in the structure's order.", "The polarisation is averaged over about 0.1 eV.", "The crystal's relaxation began in space group Pmn2_1 with 54 atoms in the primitive cell, and ended within 0.03 Å of the higher symmetry of space group Pnnm.", "Without a U, r²SCAN can turn an insulating oxide or halide with moments into a metal.", "r²SCAN can give a metal moments that are too large, or that the real one lacks, and can choose the wrong order."], "caution": "Some of these results are doubtful; see the notes after them.", "structure": {"cell": {"a": 5.516, "b": 31.286, "c": 3.95}, "sites": [["La", "2a", 0, 0, 0], ["La", "4g", 0.0824, 0.2126, 0], ["La", "4g", 0.4891, 0.0922, 0], ["Ti", "2c", 0, 0.5, 0], ["Ti", "4g", 0.044, 0.3222, 0], ["Ti", "4g", 0.4937, 0.5919, 0], ["O", "2d", 0, 0.5, 0.5], ["O", "4g", 0.006, 0.9164, 0], ["O", "4g", 0.1761, 0.7242, 0], ["O", "4g", 0.1966, 0.3794, 0], ["O", "4g", 0.208, 0.5512, 0], ["O", "4g", 0.2835, 0.6368, 0], ["O", "4g", 0.2942, 0.4654, 0], ["O", "4g", 0.3094, 0.2886, 0], ["O", "4g", 0.4931, 0.8284, 0]], "relaxed_in": "r²SCAN", "starting_structure": "a calculated one from the Materials Project"}, "values": {"magnetic_order": "ferrimagnetic", "kind_of_order_is_decided_in_this_method": false, "net_moment_μB_per_formula_unit": 0.24, "magnetisation_T": 0.008, "site_moments_μB": {"Ti2": 0.04, "Ti1": -0.08, "Ti3": 0.07}, "spin_polarisation_at_fermi_level_percent": 7, "list_of_orders": [{"order": "parallel spins", "energy_meV_per_magnetic_atom": 0}, {"order": "no moments", "energy_meV_per_magnetic_atom": 2.4}]}, "ground_state": {"method": "r²SCAN", "program": "dft", "energy_above_hull_meV_per_atom": 0}, "notes_on_the_results": {"notes": ["By their coarse meshes of k-points, the list's energies can be several meV off.", "The magnetic order is undecided, since the lowest states are too close to rank with confidence. The values are for one of them. Spins are parallel out to 3.70 Å, and opposed in all of the Ti1–Ti3 pairs at 3.96 Å and in none of the Ti2–Ti3 pairs at 4.00 Å. The pairs that O bridges at over 140° are Ti–O–Ti at 3.70 Å (143°), all parallel; Ti–O–Ti at 3.95 Å (164 to 180°), 2/7 opposed; and Ti–O–Ti at 4.01 Å (157 to 165°), half opposed.", "No state is clearly lower than this one, of those found from ten collinear starts. The list's distances and energies, per Ti, are from rougher runs with fewer k-points, on the structure relaxed from parallel spins. With the two compared states relaxed and with the full k-points, the best other state whose large spins aren't parallel lies 0.9 meV per Ti higher. One rougher run, whose opposed spins are slight within the atomic spheres, ended level with parallel spins, and isn't counted among the other states.", "The ground state's Fermi level lies about 0.5 eV above a gap of about 2.9 eV, with 2 electrons between them for every 54 atoms. A functional without exact exchange, or a high symmetry, can spread out a carrier that the real crystal traps."]}}